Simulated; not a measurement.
{"material": "amorphous In₅₉Si₂₉Sn₁₂ oxide", "family": "amorphous oxide semiconductors", "design": {"base": "In", "second": "Sn", "second_percent": 12, "third": "Si", "third_percent": 29, "fourth": null, "fourth_percent": 0}, "nominal_atomic_percent": {"In": 21.81, "O": 63.03, "Si": 10.72, "Sn": 4.44}, "method": "One cell of this glass, which learned potentials quenched from the melt and DFT then relaxed. One cell's values scatter about the glass's. Springs kept the hot anions from pairing. So fast a quench leaves more disorder than a real glass has, and the composition may really crystallise or unmix. VASP then calculated the cells in r²SCAN+rVV10 at one k-point, without spin. A cell counts as relaxed if no force is over 0.15 eV/Å. A learned potential proposes how the ions follow a strain or a field, and directions in which it slides are pinned. That can leave one cell's modulus a fifth too high. The moduli are Voigt's averages, an upper bound. Neighbours are counted within 1.32 times the cation's usual distance to its three nearest anions, and their means are over the cations. The mean bond length averages each kind of bond's median. The formation energy is from the elements' crystals and molecules, whose runs had their own cutoff and k-meshes, with no correction. The electrons' responses are plain r²SCAN's. The spectrum is of independent electrons on a finer mesh, with the empty bands raised by HSE06's shift. Tauc's line is fitted where α is 30,000 to 200,000 per cm, and no gap is given where it ends well below the cells' lowest transitions. The index is at 633 nm, from ε∞ in a finite field, with that spectrum's dispersion.", "check_against_measurements": {"summary": "Against measurements on dense films and bulk glasses of oxides and oxynitrides, this method's mean error, and its root-mean-square error in a change, were: density 1% low and 5% (45 cases); Young's modulus 18% low and 21% (29 cases); index 1% high and 3% (34 cases); dielectric constant κ 3% low and 37% (76 cases); Tauc gap 13% low and 23% (31 cases, and 1 with no value). Over amorphous materials of all sorts, they were 1% high and 2% for 50 bond lengths, and 1% high and 13% for 53 coordination numbers. No formation energy or thermal conductivity was compared.", "properties": {"density": {"bar": "met", "least_change_taken_as_resolved": "12%"}, "Young's modulus": {"bar": "missed, with an error in a change of 21% (23% among films), against a bar of 11% and 64% for predicting no change", "least_change_taken_as_resolved": "26%"}, "refractive index": {"bar": "missed, with an error in a change of 4.1% among films, against a bar of 3.5% and 19% for predicting no change", "least_change_taken_as_resolved": "7%"}, "dielectric constant κ": {"bar": "missed, with an error in a change of 37% (45% among films), against a bar of 15% and 90% for predicting no change", "least_change_taken_as_resolved": "57%"}, "mean bond length": {"bar": "missed, with an error in a change of 2.7% among films, against a bar of 2% and 22% for predicting no change", "least_change_taken_as_resolved": "4%"}, "mean coordination number": {"bar": "missed, with an error in a change of 13% (15% among films), against a bar of 10% and 69% for predicting no change", "least_change_taken_as_resolved": "17%"}}}, "atoms_in_the_cell": {"In": 22, "O": 65, "Si": 11, "Sn": 5}, "density_g_per_cm3": 5.542, "youngs_modulus_gpa": 94.774, "mean_coordination": 5.105, "mean_bond_length_angstrom": 2.019, "formation_energy_ev_per_atom": -2.129, "bulk_modulus_gpa": 96.477, "shear_modulus_gpa": 35.462, "failures": [], "structure_from_the_learned_potential": {"cubic_cell_side_angstrom": 11.034, "positions_angstrom": {"In": [[8.997, 6.902, 7.696], [3.747, 2.607, 5.977], [9.609, 10.421, 8.435], [5.116, 8.611, 4.517], [7.78, 1.081, 0.01], [0.926, 0.366, 10.964], [0.319, 2.934, 7.525], [0.219, 5.304, 10.082], [5.287, 8.967, 8.192], [7.353, 1.723, 5.883], [5.273, 5.736, 2.366], [6.136, 5.604, 6.104], [8.092, 10.959, 3.219], [2.758, 2.692, 9.908], [2.016, 8.9, 9.675], [10.613, 8.136, 0.57], [9.379, 3.883, 5.2], [1.73, 9.009, 5.801], [8.078, 7.041, 3.706], [8.01, 5.969, 0.153], [7.972, 3.789, 8.644], [10.904, 0.955, 4.746]], "O": [[5.916, 3.785, 2.381], [5.216, 10.951, 8.846], [9.285, 3.09, 7.315], [4.704, 2.611, 9.122], [2.199, 0.687, 9.338], [1.376, 5.689, 4.665], [0.8, 3.475, 9.531], [0.101, 8.269, 4.799], [0.054, 0.79, 8.079], [1.689, 7.121, 6.862], [1.231, 0.003, 6.003], [3.049, 8.59, 4.233], [5.841, 6.681, 4.214], [8.629, 7.98, 10.818], [10.12, 1.306, 0.183], [10.15, 6.007, 0.869], [7.199, 1.809, 9.02], [5.951, 1.618, 0.575], [7.189, 6.49, 1.935], [8.941, 1.649, 4.601], [10.155, 10.391, 3.541], [5.578, 1.803, 6.914], [9.568, 8.036, 2.588], [5.711, 9.583, 6.216], [8.455, 1.619, 1.989], [1.546, 4.732, 7.127], [6.376, 0.922, 4.041], [0.064, 1.943, 2.742], [4.269, 1.714, 2.406], [7.163, 4.169, 10.595], [8.246, 11.021, 6.821], [2.303, 1.933, 7.291], [2.401, 9.945, 0.434], [4.211, 3.613, 0.426], [9.834, 3.681, 1.273], [0.929, 4.802, 2.297], [9.252, 5.56, 9.281], [1.914, 2.057, 0.705], [0.202, 2.928, 5.423], [9.514, 5.221, 3.478], [6.339, 5.043, 8.207], [7.272, 8.248, 8.105], [10.994, 9.696, 10.111], [4.73, 10.194, 3.011], [3.957, 8.073, 9.666], [10.284, 5.717, 6.373], [5.377, 6.252, 0.008], [2.212, 9.795, 7.787], [0.867, 8.66, 2.222], [3.39, 4.971, 9.236], [1.886, 0.019, 3.013], [2.553, 3.415, 3.848], [3.312, 5.771, 2.833], [4.14, 8.021, 1.436], [7.519, 9.146, 4.262], [6.118, 8.758, 10.732], [7.741, 10.135, 1.291], [8.093, 10.383, 9.871], [0.946, 7.175, 10.244], [7.882, 6.96, 5.857], [4.211, 4.583, 6.129], [7.335, 3.927, 5.592], [9.705, 8.773, 7.178], [4.656, 7.152, 6.997], [3.789, 1.004, 4.768]], "Si": [[2.115, 4.958, 3.43], [9.944, 2.099, 1.607], [7.639, 9.263, 10.982], [5.216, 2.732, 1.418], [4.833, 7.806, 0.004], [0.829, 5.868, 6.157], [10.72, 8.856, 3.387], [5.665, 1.402, 8.521], [1.662, 0.398, 7.699], [10.366, 4.956, 2.132], [4.845, 0.671, 3.617]], "Sn": [[5.253, 4.532, 9.892], [3.288, 5.807, 7.447], [2.841, 9.39, 2.327], [7.738, 9.149, 6.304], [2.168, 1.901, 2.635]]}}, "structure_relaxed_by_dft": {"cubic_cell_side_angstrom": 11.021, "positions_angstrom": {"In": [[8.974, 6.9, 7.695], [3.747, 2.6, 5.956], [9.595, 10.419, 8.419], [5.113, 8.608, 4.498], [7.776, 1.086, 11.02], [0.932, 0.365, 10.962], [0.324, 2.931, 7.516], [0.238, 5.299, 10.057], [5.264, 8.959, 8.173], [7.343, 1.723, 5.878], [5.269, 5.731, 2.355], [6.114, 5.6, 6.093], [8.083, 10.946, 3.214], [2.758, 2.692, 9.896], [2.01, 8.894, 9.646], [10.608, 8.135, 0.561], [9.37, 3.891, 5.197], [1.737, 9.008, 5.791], [8.065, 7.034, 3.701], [8.017, 5.953, 0.155], [7.973, 3.794, 8.631], [10.882, 0.958, 4.752]], "O": [[5.918, 3.776, 2.408], [5.215, 10.933, 8.841], [9.278, 3.08, 7.307], [4.704, 2.61, 9.116], [2.192, 0.691, 9.33], [1.395, 5.682, 4.686], [0.792, 3.46, 9.529], [0.105, 8.249, 4.797], [0.055, 0.791, 8.058], [1.677, 7.135, 6.868], [1.226, 0.006, 5.993], [3.044, 8.577, 4.218], [5.822, 6.672, 4.208], [8.625, 7.964, 10.792], [10.104, 1.306, 0.182], [10.16, 6.005, 0.867], [7.197, 1.81, 9.004], [5.949, 1.606, 0.583], [7.185, 6.481, 1.928], [8.927, 1.65, 4.59], [10.147, 10.377, 3.538], [5.565, 1.798, 6.903], [9.555, 8.024, 2.582], [5.698, 9.578, 6.201], [8.435, 1.62, 1.989], [1.518, 4.751, 7.156], [6.368, 0.917, 4.037], [0.062, 1.938, 2.743], [4.263, 1.718, 2.408], [7.166, 4.15, 10.587], [8.227, 11.013, 6.813], [2.31, 1.937, 7.283], [2.41, 9.93, 0.422], [4.22, 3.615, 0.437], [9.818, 3.681, 1.27], [0.924, 4.774, 2.325], [9.255, 5.552, 9.268], [1.909, 2.069, 0.703], [0.209, 2.936, 5.414], [9.495, 5.225, 3.474], [6.334, 5.04, 8.199], [7.25, 8.238, 8.097], [10.977, 9.692, 10.094], [4.728, 10.18, 2.988], [3.945, 8.056, 9.65], [10.255, 5.722, 6.363], [5.378, 6.237, 11.018], [2.247, 9.801, 7.768], [0.872, 8.644, 2.22], [3.383, 4.962, 9.239], [1.888, 0.017, 2.991], [2.554, 3.399, 3.87], [3.309, 5.746, 2.822], [4.135, 7.991, 1.435], [7.509, 9.135, 4.249], [6.109, 8.746, 10.724], [7.74, 10.116, 1.291], [8.083, 10.372, 9.854], [0.952, 7.171, 10.219], [7.863, 6.951, 5.852], [4.194, 4.579, 6.137], [7.321, 3.924, 5.597], [9.696, 8.764, 7.168], [4.636, 7.15, 6.991], [3.779, 0.979, 4.767]], "Si": [[2.116, 4.944, 3.447], [9.925, 2.1, 1.61], [7.631, 9.247, 10.964], [5.222, 2.728, 1.429], [4.826, 7.789, 11.018], [0.816, 5.882, 6.164], [10.708, 8.84, 3.384], [5.66, 1.398, 8.51], [1.669, 0.405, 7.686], [10.355, 4.954, 2.131], [4.837, 0.666, 3.61]], "Sn": [[5.256, 4.519, 9.882], [3.274, 5.806, 7.452], [2.841, 9.372, 2.313], [7.723, 9.142, 6.295], [2.163, 1.904, 2.629]]}}, "run_times": ["melt and quench on the learned potential PET-MAD-S 1.6 (with VASP's single points, to correct its pressure), 6 runs (100 to 103 atoms): 2,379 to 6,124 s each on 16 vCPUs (AMD EPYC, Intel Xeon).", "r²SCAN+rVV10 relaxation in VASP, 6 runs (100 to 103 atoms): 448 to 5,762 s each on 16 vCPUs (AMD EPYC, Intel Xeon).", "r²SCAN response to a field in VASP, 4 runs (100 to 103 atoms): 1,589 to 2,616 s each on 16 vCPUs (AMD EPYC).", "r²SCAN+rVV10 force constants in VASP, 4 runs (100 to 103 atoms): 749 to 1,133 s each on 16 vCPUs (AMD EPYC, Intel Xeon).", "r²SCAN+rVV10 elastic constants in VASP, 6 runs (100 to 103 atoms): 1,135 to 2,084 s each on 16 vCPUs (AMD EPYC, Intel Xeon).", "HSE06 levels in VASP, 4 runs (100 to 103 atoms): 244 to 302 s each on 16 vCPUs (AMD EPYC).", "r²SCAN optical spectrum in VASP, 4 runs (100 to 103 atoms): 1,669 to 2,100 s each on 16 vCPUs (AMD EPYC)."]}